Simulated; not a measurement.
{"formula": "Co5IrAl6", "space_group": "Cmmm", "property": "magnetic ground state among collinear orders", "method": {"name": "r²SCAN", "program": "dft", "known_error": "On metals of V to Ni other than oxides and halides in our tests, it told rightly whether a magnet has a net moment or is an antiferromagnet in 82 of 96, made strong magnets' net moments 14% too large on average, and gave moments to 13 of 22 that have no magnetic order. Its competing phases and elements may have used any of our builds. Put on one zero, their energies agreed within 0.13 meV per atom in nine of ten, but about one magnetic run in fifty ended in another state."}, "notes": ["The moments are spins alone, and a site's is that within a sphere whose radius is about 0.4 of its atom's shortest bond.", "A label such as Co1 counts that element's sites, in the structure's order.", "The values with spin–orbit coupling rest on a further run, with no atom moved and the spins started along c. All the others leave it out.", "r²SCAN puts the magnetic metals Cr, Fe and Co too low in energy beside many of their compounds, so one that has been made can seem unstable, most of all where that element is among its competing phases.", "Plain r²SCAN's moments in the antiferromagnetic metals that we tested were about right where the measured ones are large, but 1 to 2 μB too high where those are about 2 μB or less. Plain r²SCAN also gives moments, small or large, to many metals that have no magnetic order."], "caution": "Some of these results are doubtful; see the notes after them.", "values": {"magnetic_order": "antiferromagnetic", "kind_of_order_is_decided_in_this_method": false, "net_moment_μB_per_formula_unit": 0.0, "site_moments_μB": {"Co1": [0.82, -0.82], "Co2": [0.53, -0.53], "Co3": [0.67, -0.67], "Ir": [0.09, -0.09]}, "with_spin_orbit": {"sizes_of_spin_moments_μB": {"Co": {"from": 0.52, "to": 0.78}}}, "without_it_on_the_same_k_points": {"sizes_of_spin_moments_μB": {"Co": {"from": 0.52, "to": 0.8}}}, "list_of_orders": [{"order": "spins opposed in all of the Co2–Co3 pairs at 2.85 Å, none of the Co3–Co3 pairs at 2.87 Å and none of the Co1–Co1 pairs at 5.69 Å", "energy_meV_per_magnetic_atom": 0}, {"order": "spins opposed in none of the Co2–Co3 pairs at 2.85 Å, half of the Co3–Co3 pairs at 2.87 Å and none of the Co1–Co1 pairs at 5.69 Å", "energy_meV_per_magnetic_atom": 7.1}, {"order": "spins opposed in all of the Co2–Co3 pairs at 2.85 Å, half of the Co3–Co3 pairs at 2.87 Å and none of the Co1–Co1 pairs at 5.69 Å", "energy_meV_per_magnetic_atom": 10.3}, {"order": "the ground state's order (spins opposed in none of the Co2–Co3 pairs at 2.85 Å, all of the Co3–Co3 pairs at 2.87 Å and none of the Co1–Co1 pairs at 5.69 Å)", "energy_meV_per_magnetic_atom": 18.0}]}, "structure": {"cell": {"a": 4.022, "b": 12.068, "c": 5.837}, "sites": [["Co", "2a", 0, 0, 0], ["Co", "4i", 0, 0.3331, 0], ["Co", "4j", 0, 0.3323, 0.5], ["Ir", "2d", 0, 0, 0.5], ["Al", "4l", 0, 0.5, 0.2412], ["Al", "8n", 0, 0.1698, 0.2461]], "relaxed_in": "r²SCAN", "starting_structure": "a calculated one from the Alexandria database"}, "ground_state": {"method": "r²SCAN", "program": "dft", "energy_above_hull_meV_per_atom": 12}, "notes_on_the_results": {"notes": ["By their coarse meshes of k-points, the list's energies can be several meV off.", "The magnetic order is undecided, since the lowest states are too close to rank with confidence. One of them has a net moment of 0.5 μB per formula unit, and the values are for another. Spins are opposed in all of the Co3–Co3 pairs at 2.83 Å and in all of the Co2–Co2 pairs at 2.84 Å. The spins form alternating (100) layers, 2.0 Å apart.", "This is the lowest state found from 31 collinear starts. The list's distances and energies, per Co, are from rougher runs with fewer k-points, on the structure relaxed from parallel spins. With the two compared states relaxed and with the full k-points, this state lies 0.5 meV per Co below the state that parallel spins led to. The order that is lowest in the list ends 0.5 meV per Co above this one. Some spins of a parallel start turned over by themselves, so there is no relaxed parallel state to compare with. The list leaves out further states, from +10.5 up.", "This order ends lower than in the list, after a relaxation that strains the crystal by up to 2.5%."]}}